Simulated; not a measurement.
{"formula": "NbBe12", "space_group": "I4/mmm", "property": "plasma frequency and Fermi velocity", "method": {"name": "r²SCAN", "program": "The DFT code and BoltzTraP2 26.3.1", "known_error": "In our tests on 28 metals, its plasma frequencies missed the measured ones by 13% in the median and were mostly too high, most of all in the magnets Fe and FeSn, at 1.7 and 2.6 times the measured."}, "notes": ["BoltzTraP2 interpolated the bands from 453 irreducible k-points. The sums over the Fermi surface are at 300 K, without spin–orbit coupling. The plasma frequency is Drude's, unscreened. All electrons are taken to have one mean free path λ, which isn't calculated. Correlations that make electrons heavier are left out."], "structure": {"cell": {"a": 7.331, "c": 4.189}, "sites": [["Nb", "2a", 0, 0, 0], ["Be", "8f", 0.25, 0.25, 0.25], ["Be", "8i", 0.3522, 0, 0], ["Be", "8j", 0.2828, 0.5, 0]], "relaxed_in": "r²SCAN", "starting_structure": "a calculated one from the Materials Project"}, "values": {"plasma_frequency_eV": 4.69, "rms_fermi_velocity_1e5_m_per_s": 6.33, "resistivity_times_mean_free_path_1e-16_ohm_m2": 16.3, "lowest_plasma_frequency_eV": 4.2, "highest_plasma_frequency_eV": 5.55, "resistivity_times_mean_free_path_along_best_axis_1e-16_ohm_m2": 11.4, "resistivity_times_mean_free_path_along_worst_axis_1e-16_ohm_m2": 20.7}, "ground_state": {"method": "r²SCAN", "program": "dft", "energy_above_hull_meV_per_atom": 0, "magnetic_order": "none"}, "notes_on_the_results": {"notes": ["The plasma frequency is 4.20 eV in the ab plane and 5.55 along c, with a root mean square of 4.69.", "The resistivity times λ is 20.7 × 10⁻¹⁶ Ω m² in the ab plane and 11.4 along c, with a harmonic mean of 16.3."]}, "run_times": {"this_property": ["r²SCAN single point with band energies (13 atoms, 384 k-points, bands at 84 k-points): 9 s on 4 vCPUs (AMD EPYC).", "r²SCAN single point with band energies, 4 runs (13 atoms, 384 k-points): from 6 s (bands at 320 k-points) to 8 s (bands at 453 k-points) on 16 vCPUs (AMD EPYC), summing to 27 s.", "BoltzTraP2, band interpolation and Boltzmann transport, 3 runs (13 atoms): from 6 s (3 bands, 84 irreducible k-points) to 7 s (4 bands, 453 irreducible k-points) on 4 vCPUs (AMD EPYC), summing to 20 s.", "Together these used 9.1 vCPU-minutes."]}}